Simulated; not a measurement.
{"formula": "Sr2Pt3AgGe4", "space_group": "P-4m2", "property": "Bader charges", "method": {"name": "r²SCAN, with Bader's analysis of the density", "program": "our DFT code", "known_error": "In our tests on over 100 crystals, our DFT code's and VASP's mean charges of an element differed by 0.01 e in the median, and by about 0.3 e at most, in perchlorates, where our DFT code's match a calculation with all the electrons."}, "notes": ["Sites are numbered by element in the order of the structure's list, and are given only where an element's atoms differ by 0.05 e or more.", "A Bader charge is not an oxidation state: in a salt it's usually smaller, and in an alloy it also counts how the atoms share the space.", "Our own script averages the atoms' charges, and gives any maximum of the density on a bond between two like atoms of a non-metal or metalloid to those atoms.", "Electrons between the atoms, as in an electride, count as an atom's unless the density has a maximum there.", "The values leave out spin–orbit coupling."], "values": {"mean_charges_e": {"Sr": 1.42, "Pt": -1.13, "Ag": -0.23, "Ge": 0.19}, "charges_of_unlike_sites_e": {"Pt1": -0.97, "Pt2": -1.21, "Ge1": 0.33, "Ge2": 0.32, "Ge3": 0.06}, "mean_basin_volumes_Å3": {"Sr": 17.9, "Pt": 24.9, "Ag": 19.8, "Ge": 17.6}}, "structure": {"cell": {"a": 4.452, "c": 10.123}, "sites": [["Sr", "2g", 0, 0.5, 0.254], ["Pt", "1a", 0, 0, 0], ["Pt", "2g", 0, 0.5, 0.6187], ["Ag", "1b", 0.5, 0.5, 0], ["Ge", "1c", 0.5, 0.5, 0.5], ["Ge", "1d", 0, 0, 0.5], ["Ge", "2g", 0, 0.5, 0.8671]], "relaxed_in": "r²SCAN", "starting_structure": "a calculated one from the Alexandria database"}, "ground_state": {"method": "r²SCAN", "program": "our DFT code", "energy_above_hull_meV_per_atom": 22, "magnetic_order": "none"}, "run_times": {"this_property": ["Our DFT code, r²SCAN single point with Bader charges (10 atoms, 432 k-points): 45 s on 4 vCPUs (AMD EPYC)."]}}